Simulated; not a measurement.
{"formula": "Sc4AuC2Sb", "space_group": "P-6m2", "property": "band gap", "method": {"name": "HSE06, without phonons or spin–orbit coupling", "program": "dft", "known_error": "In our tests HSE06 closed several narrow gaps, of up to 0.3 eV, and an optical one of 0.75 eV. A zero can also be false where the real crystal has a lower symmetry."}, "notes": ["The remaining notes are on the crystal's structure and ground state.", "r²SCAN can give a metal moments that are too large, or that the real one lacks, and can choose the wrong order."], "caution": "The crystal's structure or ground state is in some doubt; see the notes after the results.", "values": {"band_gap_eV": 0.0, "sizes_of_the_largest_moments_within_atomic_spheres_μB": {"Sc": 0.12}}, "structure": {"cell": {"a": 3.409, "c": 13.816}, "sites": [["Sc", "2g", 0, 0, 0.3276], ["Sc", "2h", "1/3", "2/3", 0.1537], ["Au", "1a", 0, 0, 0], ["C", "2i", "2/3", "1/3", 0.2428], ["Sb", "1d", "1/3", "2/3", 0.5]], "relaxed_in": "r²SCAN", "starting_structure": "a calculated one from the Open Quantum Materials Database"}, "ground_state": {"method": "r²SCAN", "program": "dft", "energy_above_hull_meV_per_atom": 34, "band_gap_eV": 0.0, "band_gap_with_spin_orbit_eV": 0.0, "magnetic_order": "ferromagnetic", "kind_of_order_is_decided_in_this_method": false}, "notes_on_the_results": {"notes": ["Neither spin has a gap at the Fermi level in HSE06.", "The remaining notes are on the crystal's structure and ground state.", "The magnetic order is undecided, since a rougher run with opposed spins, which are slight within the atomic spheres, ended near or below parallel spins and wasn't followed up."]}, "run_times": {"this_property": ["HSE06 single point with band energies (8 atoms, 128 k-points, bands at 4 k-points, spin-polarised): 73 s on 16 vCPUs (AMD EPYC)."]}}